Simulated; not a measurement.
{"formula": "AsS", "space_group": "Pbcn", "property": "Bader charges", "method": {"name": "r²SCAN+rVV10, with Bader's analysis of the density", "program": "our DFT code", "known_error": "In our tests on over 100 crystals, our DFT code's and VASP's mean charges of an element differed by 0.01 e in the median, and by about 0.3 e at most, in perchlorates, where our DFT code's match a calculation with all the electrons."}, "notes": ["Sites are numbered by element in the order of the structure's list, and are given only where an element's atoms differ by 0.05 e or more.", "A Bader charge is not an oxidation state: in a salt it's usually smaller, and in an alloy it also counts how the atoms share the space.", "Our own script averages the atoms' charges, and gives any maximum of the density on a bond between two like atoms of a non-metal or metalloid to those atoms."], "caution": "The crystal's structure or ground state is in some doubt; see the notes after the results.", "structure": {"cell": {"a": 7.481, "b": 10.343, "c": 18.463}, "sites": [["As", "8d", 0.1215, 0.1419, 0.202], ["As", "8d", 0.1283, 0.3723, 0.7936], ["As", "8d", 0.13, 0.0904, 0.9069], ["As", "8d", 0.1363, 0.393, 0.0338], ["S", "8d", 0.1124, 0.3903, 0.5431], ["S", "8d", 0.1161, 0.0672, 0.666], ["S", "8d", 0.1339, 0.1153, 0.4487], ["S", "8d", 0.1354, 0.4175, 0.3257]], "relaxed_in": "r²SCAN+rVV10", "starting_structure": "a calculated one from the Open Quantum Materials Database"}, "values": {"mean_charges_e": {"As": 0.61, "S": -0.61}, "charges_of_unlike_sites_e": {"As1": 0.32, "As2": 0.33, "As3": 0.87, "As4": 0.92}, "mean_basin_volumes_Å3": {"As": 20.3, "S": 24.3}}, "ground_state": {"method": "r²SCAN+rVV10", "program": "our DFT code", "energy_above_hull_meV_per_atom": 24, "magnetic_order": "none"}, "notes_on_the_results": {"notes": ["The remaining notes are on the crystal's structure and ground state.", "The crystal lies 24 meV per atom above another structure of this formula, a measured one (COD 4102905) in space group P2_1/c, made of separate As₄S₄ molecules.", "At its size, the gap in r²SCAN+rVV10 is typically 20 to 40% too narrow, by our tests, and can be under half the real one."]}, "run_times": {"this_property": ["Our DFT code, r²SCAN+rVV10 single point with Bader charges (64 atoms, 30 k-points): 89 s on 16 vCPUs (AMD EPYC)."]}}